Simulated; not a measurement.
{"formula": "Sr3Cu2O4I2", "space_group": "I4/mmm", "property": "orbital make-up of the electronic states", "method": {"name": "r²SCAN+U+rVV10 (U = 3 eV on Cu), with Löwdin's projections of the states", "program": "our DFT code", "known_error": "In our tests on eleven compounds of Cr to Ni, VASP's U, which acts on other orbitals than our DFT code's, gave the d states 1 to 9 points more of the valence edge, in one made the lowest empty state another band's, and moved the d states' centre up by up to 0.4 eV and the anion's p down by up to 0.6 in the five where those were compared, while another choice of orbitals often changes a share by 10 to 60% of itself."}, "notes": ["Our DFT code projects the states on free atoms' orbitals, made orthogonal by Löwdin's method, and our own script averages over energy, so counts and shares are approximate.", "A shell's centre is the mean energy of the middle 80% of its filled states, over all its element's atoms, and its marks are the means around their 10% and 90% points. Its count includes its share of the bonds, so a formally empty shell has one too.", "What a shell has below the lowest energy that is counted, as in the 2s bands of N, O and F, is left out, so its count can be short.", "Energies are from the valence-band top, and states are counted down to −12 eV. A shell may have gaps between its marks, so its centre is a mean and needn't be a level. Weight in a distant band can pull a mark far out, and the centre too.", "The U lowers the filled states of the shell that it acts on and raises the empty ones, so these figures depend on its size.", "The shares of the highest filled and the lowest empty state are means over any states that are degenerate with them. Those within 0.3 eV can differ, since a flatter band nearby can outweigh that state.", "The rest of the states lies in shells that aren't named, such as most elements' outer s, or in no orbital, as between the atoms. Most metals' empty p shells aren't projected on, so their neighbours' counts and shares take in part of that weight.", "The empty d shell of Sr is projected on for the shares, and not for the counts.", "The d shell of Sr is wide enough to take in part of the neighbours' states, so its weight in the filled states can be too high.", "These states are calculated without spin–orbit coupling, which would split I 5p.", "The remaining notes are on the crystal's structure and ground state.", "In our tests on ten oxides and oxychlorides of divalent Cu, the gap in r²SCAN with a U missed measured ones by 0.4 eV on average, and was from 1.0 too narrow to 0.4 too wide.", "With spin–orbit coupling a gap in r²SCAN+U+rVV10 is usually too narrow, so it needn't be nearer the real one than the gap without.", "r²SCAN+U+rVV10 can choose the wrong magnetic order, or give one to a crystal that really has none."], "caution": "The crystal's structure or ground state is in some doubt; see the notes after the results.", "values": {"filled_shells": {"Cu 3d": {"electrons_per_atom": 9.3, "centre_eV": -3.91, "lower_mark_eV": -5.3, "upper_mark_eV": -1.7}, "O 2p": {"electrons_per_atom": 5.3, "centre_eV": -2.22, "lower_mark_eV": -4.9, "upper_mark_eV": -0.8}, "I 5p": {"electrons_per_atom": 5.6, "centre_eV": -1.3, "lower_mark_eV": -2.6, "upper_mark_eV": -0.3}}, "shares_within_0.3_eV_of_the_valence_band_top_percent": {"I 5p": 69, "O 2p": 20, "Sr 4d": 5, "Cu 3d": 4, "the rest": 2}, "shares_within_0.3_eV_of_the_conduction_band_bottom_percent": {"Cu 3d": 64, "O 2p": 18, "I 5p": 2, "Sr 4d": 1, "the rest": 15}, "shares_of_the_highest_filled_state_percent": {"I 5p": 89, "Sr 4d": 5, "O 2p": 4, "the rest": 1}, "shares_of_the_lowest_empty_state_percent": {"Cu 3d": 67, "O 2p": 12, "I 5p": 3, "Sr 4d": 1, "the rest": 17}}, "structure": {"cell": {"a": 3.98, "c": 26.714}, "sites": [["Sr", "2a", 0, 0, 0], ["Sr", "4e", 0, 0, 0.1248], ["Cu", "4e", 0, 0, 0.4359], ["O", "8g", 0, 0.5, 0.0638], ["I", "4e", 0, 0, 0.3096]], "relaxed_in": "r²SCAN+U+rVV10 (U = 3 eV on Cu)", "starting_structure": "a calculated one, made by putting other elements into a structure from the Materials Project or the Crystallography Open Database and relaxing it with the learned potential PET-OMat"}, "ground_state": {"method": "r²SCAN+U+rVV10", "program": "our DFT code", "energy_above_hull_meV_per_atom": 1, "magnetic_order": "antiferromagnetic"}, "notes_on_the_results": {"notes": ["The remaining notes are on the crystal's structure and ground state.", "The electrons with a U may settle in several states, and this is the lowest that a search found in this cell."]}, "run_times": {"this_property": ["Our DFT code, r²SCAN+U+rVV10 single point with density of states, 2 runs (22 atoms, 180 k-points, 10×10×10 k-mesh for the density of states, spin-polarised): 3.1 to 4.3 min each on 16 vCPUs (Intel Xeon).", "Of these, the runs added for the analysis of the shells (methods run: r²SCAN+U+rVV10) used 69 vCPU-minutes.", "Of these, the runs added for the analysis of the band edges (methods run: r²SCAN+U+rVV10) used 49 vCPU-minutes.", "A calculation may also rest on runs that weren't added for it."]}}